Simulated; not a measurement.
{"formula": "Sr2YPuO6", "space_group": "P2_1/c", "property": "relaxed structure and formation energy", "method": {"name": "r²SCAN+U (U = 1 eV on Pu)", "program": "dft", "known_error": "On 18 oxides and halides of Np and Pu in our tests, each left out of the fit of its elements' energies, it missed measured formation enthalpies by 0.04 eV per atom on average, but, partly against estimated enthalpies, it put some halides 0.05 to 0.27 too low."}, "notes": ["A learned potential took the relaxation's first steps, and DFT finished it. No distortion of lower symmetry was looked for, except any that an order of spins or orbitals brings, so the crystal may be unstable against one.", "The values with spin–orbit coupling rest on a further run, with no atom moved and the spins started along c. All the others leave it out.", "The hull is built from a list of measured and predicted phases of these elements, in the same method. Most of those were relaxed by a learned potential and then loosely by DFT, which in a few left the potential's cell as it was.", "The energies of the metals with a U, and of O₂, F₂ and Cl₂, each have a shift that is fitted to measured formation enthalpies.", "The density takes Pu's mass number as 244.", "A label such as O1 counts that element's sites, in the structure's order.", "The formation energy is relative to fcc Sr (ferromagnetic in r²SCAN, unlike the real metal; the moments lower that metal by about 8 meV per Sr atom), hcp Y (ferromagnetic in r²SCAN, unlike the real metal; the moments lower that metal by about 40 meV per Y atom), Pu's fitted energy and O₂'s fitted energy.", "Our list of phases has no other structure of this formula, so none was compared.", "The moments on plutonium are the spins alone, without the orbital moment, which opposes the spin and is usually as large or larger. The real moments on plutonium, and their order, may be quite different, or they may vanish.", "Plutonium has no stable isotope, so this crystal is radioactive.", "Its gap is called direct or indirect in the zone of the magnetic cell, which is twice as large as the crystal's primitive cell and folds its bands.", "The formation energy isn't corrected for spin–orbit coupling.", "In our tests on NpO₂ and PuO₂, the gap in r²SCAN+U was 0.9 to 1.4 eV too narrow (against the measured gaps in McCleskey et al., J. Appl. Phys. 113, 013515, 2013).", "r²SCAN+U can choose the wrong magnetic order, or give one to a crystal that really has none."], "caution": "Some of these results are doubtful; see the notes after them.", "values": {"formation_energy_eV_per_atom": -3.412, "energy_above_hull_meV_per_atom": 0, "band_gap_eV": 2.02, "gap_is_direct": true, "least_direct_gap_eV": 2.02, "density_g_per_cm3": 6.6, "volume_Å3_per_atom": 15.2, "magnetic_order": "antiferromagnetic", "kind_of_order_is_decided_in_this_method": true, "net_moment_μB_per_formula_unit": 0.0, "band_gap_with_spin_orbit_eV": 2.01, "dimensions_of_bonding": 3, "is_polar": false, "nearest_neighbours_Å": {"Pu–O": 2.14, "Y–O": 2.26, "Sr–O": 2.5}, "neighbours": {"Sr": "8 O at 2.50 to 3.05 Å [2 more O at 3.52 to 3.58 Å]", "Y": "6 O at 2.26 Å [YO₆ octahedron]", "Pu": "6 O (2 at 2.14 and 4 at 2.15 Å) [PuO₆ octahedron]", "O1": "1 Pu at 2.15 Å, 1 Y at 2.26 Å and 2 Sr at 2.50 and 2.63 Å", "O2": "1 Pu at 2.14 Å, 1 Y at 2.26 Å and 3 Sr (1 at 2.53, 1 at 2.82 and 1 at 3.02 Å)", "O3": "1 Pu at 2.15 Å, 1 Y at 2.26 Å and 3 Sr (1 at 2.53, 1 at 2.80 and 1 at 3.05 Å)"}, "shortest_distances_of_other_pairs_Å": {"Sr–Y": 3.48, "Sr–Pu": 3.48}, "lowest_mixture_of_other_formulas": [{"formula": "Sr2Pu2O7", "space_group": "P-1", "share_of_atoms": 0.367, "formation_energy_eV_per_atom": -3.25, "structure_is_by_analogy": true}, {"formula": "SrY2O4", "space_group": "Pnma", "share_of_atoms": 0.35, "formation_energy_eV_per_atom": -3.711, "structure_is_from": "the Materials Project"}, {"formula": "Sr3PuO6", "space_group": "R-3", "share_of_atoms": 0.167, "formation_energy_eV_per_atom": -3.084, "structure_is_from": "Alexandria"}, {"formula": "Sr2PuO4", "space_group": "Pbam", "share_of_atoms": 0.117, "formation_energy_eV_per_atom": -3.325, "structure_is_by_analogy": true}], "energy_above_that_mixture_meV_per_atom": -20}, "structure": {"cell": {"a": 5.935, "b": 6.06, "c": 10.326, "beta": 125.08}, "sites": [["Sr", "4e", 0.2612, 0.0438, 0.7492], ["Y", "2a", 0, 0, 0], ["Pu", "2d", 0.5, 0, 0.5], ["O", "4e", 0.1582, 0.0368, 0.257], ["O", "4e", 0.2633, 0.6997, 0.051], ["O", "4e", 0.357, 0.2133, 0.0552]], "relaxed_in": "r²SCAN+U (U = 1 eV on Pu)", "before_relaxation": {"source": "a calculated one from the Alexandria database", "space_group": "P2_1/c", "cell": {"a": 5.97, "b": 6.101, "c": 10.394, "beta": 124.99}, "sites": [["Sr", "4e", 0.2604, 0.0436, 0.7494], ["Y", "2a", 0, 0, 0], ["Pu", "2d", 0.5, 0, 0.5], ["O", "4e", 0.1604, 0.0366, 0.2578], ["O", "4e", 0.2623, 0.6976, 0.0497], ["O", "4e", 0.3578, 0.2128, 0.0544]]}}, "notes_on_the_results": {"notes": ["Through its 8 O, Sr shares faces with 1 Y and 1 Pu, edges with 4 Sr, 2 Y and 2 Pu, and corners with 6 Sr, 1 Y and 1 Pu. Through its 6 O, Y shares faces with 2 Sr, edges with 4 Sr, and corners with 2 Sr and 6 Pu. Through its 6 O, Pu shares faces with 2 Sr, edges with 4 Sr, and corners with 2 Sr and 6 Y.", "The relaxed crystal is itself among the listed phases, one from Alexandria.", "Occupations of the f shells' natural orbitals, out of 1 for each spin, with U = 1 eV on Pu: Pu, majority 0.99 × 3, 0.31 × 3, 0.00 and minority 0.21 × 2, 0.20, 0.07 × 3, 0.00. These 5f orbitals are found without spin–orbit coupling, which would mix them, so the real states are combinations of them.", "The electrons with a U may settle in several states, and this is the lowest that a search found in this cell."]}, "run_times": {"relaxation_and_ground_state": ["The learned potential PET-OMat, first guess at the structure, which DFT may not use (20 atoms): 11 s on 4 vCPUs (AMD EPYC).", "r²SCAN+U single point, 6 runs (20 atoms): from 26 s (36 k-points, light settings) to 4.2 min (36 k-points, spin-polarised) on 4 vCPUs (Intel Xeon), summing to 10 min.", "r²SCAN+U single point, 13 runs (spin-polarised): from 14 s (40 atoms, 12 k-points, light settings) to 2.4 min (40 atoms, 72 k-points) on 16 vCPUs, summing to 15 min.", "r²SCAN+U search for the lowest filling of the orbitals, 2 runs (spin-polarised, light settings): 92 s (40 atoms, 9 k-points) and 7.0 min (20 atoms, 8 k-points) on 4 vCPUs (Intel Xeon).", "r²SCAN+U relaxation (20 atoms, 36 k-points, spin-polarised, 6 steps): 2.0 min on 16 vCPUs (Intel Xeon).", "r²SCAN+U single point with band energies, 3 runs (40 atoms, spin-polarised): from 60 s (12 k-points, bands at 10 k-points) to 3.1 min (72 k-points, bands at 18 k-points) on 16 vCPUs (Intel Xeon), summing to 7.2 min.", "r²SCAN+U+SOC single point with band energies (40 atoms, 12 k-points, bands at 10 k-points): 9.6 min on 16 vCPUs (Intel Xeon).", "Together these used 10 vCPU-hours."]}}